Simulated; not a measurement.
{"formula": "MoSe2", "space_group": "P6_3/mmc", "property": "the elastic constants, and the bulk, shear and Young's moduli", "method": {"name": "small strains, starting from the crystal as relaxed in optB86b-vdW", "program": "VASP 6.6.1", "run_in": "optB86b-vdW", "as_run": ["VASP strained the relaxed crystal, in optB86b-vdW."], "by_quantity": ["bulk modulus: optB86b-vdW, Hill's mean"], "in_general": "The cell is strained slightly along each independent direction, its atoms are relaxed, and the elastic constants are read from the stresses, in the ground state's own method and magnetic order. The moduli are Hill's means for a dense polycrystal at 0 K. They say how a perfect crystal gives at first, and nothing of when it yields or breaks. Our DFT code, VASP or ABINIT gives the forces and stresses, and our own scripts fit the constants to them. Outside our DFT code they also relax the atoms, and they correct VASP's stress for its cutoff."}, "notes": ["VASP strained the relaxed crystal, in optB86b-vdW."], "caution": "Some of these results are doubtful; see the notes after them.", "structure": {"cell": {"a": 3.301, "c": 13.053}, "sites": [["Mo", "2c", "1/3", "2/3", 0.25], ["Se", "4f", "1/3", "2/3", 0.6215]], "relaxed_in": "optB86b-vdW", "starting_structure": "a calculated one from the Materials Project"}, "values": {"bulk_modulus_in_GPa": 48, "shear_modulus_in_GPa": 34, "Young's_modulus_in_GPa": 83}, "notes_on_the_results": {"notes": ["Elastic constants in GPa (atoms relaxed under strains of about 1%, x along a and y in the plane of a and b): C₁₁ = 177, C₁₂ = 42.1, C₁₃ = 11.6, C₃₃ = 46.9, C₄₄ = 16.0.", "A polycrystal, by Hill's mean: bulk modulus 48.3 GPa, shear modulus 34.4 GPa, Young's modulus 83.3 GPa, Poisson's ratio 0.21. The crystal is so anisotropic that the mean is only a rough guide, since Reuss's and Voigt's bounds put the bulk modulus between 37.5 and 59.1 GPa and the shear modulus between 26.4 and 42.4 GPa."]}, "run_times": {"this_calculation": ["The learned potential PET-OMat, finite-difference Hessian to precondition DFT's relaxation, 5 runs (6 atoms): 9 to 11 s each on 4 vCPUs (AMD EPYC), summing to 49 s.", "VASP, optB86b-vdW relaxation in a fixed cell for the elastic constants, 5 runs (6 atoms, 588 k-points): from 52 s (1 step) to 4.9 min (3 steps) on 16 vCPUs (AMD EPYC), summing to 14 min.", "VASP, optB86b-vdW single point for the elastic constants (6 atoms, 588 k-points): 56 s on 16 vCPUs (AMD EPYC).", "Together these used 4.1 vCPU-hours."]}}